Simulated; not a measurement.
{"formula": "SrLa2Ge6", "space_group": "P6/mmm", "property": "plasma frequency and Fermi velocity", "method": {"name": "r²SCAN", "program": "The DFT code and BoltzTraP2 26.3.1", "known_error": "In our tests on 28 metals, its plasma frequencies missed the measured ones by 13% in the median and were mostly too high, most of all in the magnets Fe and FeSn, at 1.7 and 2.6 times the measured."}, "notes": ["BoltzTraP2 interpolated the bands from 209 irreducible k-points. The sums over the Fermi surface are at 300 K, without spin–orbit coupling. The plasma frequency is Drude's, unscreened. All electrons are taken to have one mean free path λ, which isn't calculated. Correlations that make electrons heavier are left out."], "values": {"plasma_frequency_eV": 4.6, "rms_fermi_velocity_1e5_m_per_s": 6.25, "resistivity_times_mean_free_path_1e-16_ohm_m2": 15.1, "lowest_plasma_frequency_eV": 4.03, "highest_plasma_frequency_eV": 4.86, "resistivity_times_mean_free_path_along_best_axis_1e-16_ohm_m2": 14.0, "resistivity_times_mean_free_path_along_worst_axis_1e-16_ohm_m2": 18.0}, "structure": {"cell": {"a": 7.654, "c": 4.357}, "sites": [["Sr", "1a", 0, 0, 0], ["La", "2c", "1/3", "2/3", 0], ["Ge", "6k", 0.3359, 0, 0.5]], "relaxed_in": "r²SCAN", "starting_structure": "a calculated one from the Alexandria database"}, "ground_state": {"method": "r²SCAN", "program": "dft", "energy_above_hull_meV_per_atom": 69, "magnetic_order": "none"}, "notes_on_the_results": {"notes": ["The plasma frequency is 4.86 eV in the ab plane and 4.03 along c, with a root mean square of 4.60. On their own k-mesh, these sums have 0.51 states per eV and atom at the Fermi level.", "The resistivity times λ is 14.0 × 10⁻¹⁶ Ω m² in the ab plane and 18.0 along c, with a harmonic mean of 15.1."]}, "run_times": {"this_property": ["r²SCAN single point with band energies, 2 runs (9 atoms, 225 k-points): 16 s (bands at 42 k-points) and 26 s (bands at 96 k-points) on 4 vCPUs (AMD EPYC).", "r²SCAN single point with band energies, 3 runs (9 atoms, 225 k-points): from 9 s (bands at 209 k-points) to 14 s (bands at 320 k-points) on 16 vCPUs (AMD EPYC), summing to 37 s.", "BoltzTraP2, band interpolation and Boltzmann transport, 3 runs (9 atoms, 5 bands): from 4 s (42 irreducible k-points) to 5 s (209 irreducible k-points) on 4 vCPUs (AMD EPYC), summing to 14 s.", "Together these used 14 vCPU-minutes."]}}